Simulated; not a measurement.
{"subject": "A step of wet etching: the Ge–H bond of Ge(GeH₃)₃–H, attacked in water by H₂O₂ with HF, as an oxidant, with 3 further water molecules", "context": "The cluster is a free molecule that stands for one site of germanium, with no lattice to hold it. The etchant is met in mixtures of HF and H₂O₂. Clusters and etchants are crossed systematically, so this needn't be a workable etch, and one step's rate isn't a film's etch rate.", "cluster_smiles": "[GeH3][Ge:1]([GeH3])([GeH3])[H:2]", "etchant_smiles": "[OH:3][OH:4].F", "numbered_atoms": "1 is the centre, 2 leaves it, and 3 or an atom like it attacks, and parts from 4. Protons on N, O, S and halogens are free to move, so the names are of the starting forms.", "total_charge": 0, "method": {"search": "A learned potential (OrbMol-v2), with a correction for the solvent that we fitted to DFT, searched at random for the complexes, intermediates and saddles, with protons passing directly or by way of the other molecules. It kept only paths on which the named etchant breaks the named bond, though a water may bind the centre too, and which leave the cluster's other bonds whole. So an attack by another of the molecules, on another bond or on a capping group may be faster. Most of that search ran on a quicker network that we taught to copy the potential, which then refined the lowest. All structures are closed shells, so no path by way of radicals, or of the solid's own electrons and holes, was searched.", "structures_and_vibrations": "B3LYP-D4 in PySCF, in a C-PCM continuum of water with SMD's radii (but at least 2 Å for metals), then converged the lowest candidates, followed each saddle downhill to both its ends by relaxations in short steps, and gave the vibrations, by differences of its forces. Its basis is def2-SVP on H to F, and def2-TZVP on heavier atoms without the main groups' f functions, with diffuse functions on N, chalcogens and halogens. Every structure, vibration and energy here is from DFT or beyond. ", "energies": "Final energies are single points by PySCF, in the def2-TZVPD basis with density fitting, in SMD's continuum of water at 25 °C, with SMD18's radii for Br and I and at least 2 Å for each metal. Elements past Kr have def2's scalar-relativistic core potentials, and there is no other relativity, no spin–orbit coupling and no counterpoise correction. The second continuum is C-PCM, with 1.2 times the van der Waals radii (1.32 Å for H, and at least 2.4 Å for metals) and no surface tensions. The values in a vacuum are on the same structures. There most ions with two or more negative charges don't bind their last electrons, which only the basis holds in. CCSD(T) is a composite estimate of its basis limit in a vacuum, with ωB97M-V's solvation energy added: Hartree–Fock in quadruple zeta, MP2's correlation extrapolated from triple and quadruple zeta (both by PySCF), and Psi4's DLPNO-CCSD(T) less its local MP2 in triple zeta, with its normal cut-offs, but for a tight one on pairs and looser ones on triples. The bases are jun-cc-pV(n+d)Z for H, B to F and Al to Cl, cc-pwCVnZ for the d block, and aug-cc-pwCVnZ less its highest diffuse shell for the heavier p block, with core potentials from Cu on. The d block's outer cores and the heavier p block's d shells are correlated, and other cores are frozen. On 14 small reactions of ours, the local approximation was 0.014 eV (0.6% of their mean size) from canonical CCSD(T) on average, and at most 0.04 eV (3%), and bound every complex a little too weakly.", "charges_and_bond_orders": "Charges, Wiberg's bond orders (both in intrinsic atomic orbitals) and frontier levels are ωB97M-V's in SMD. Atoms are numbered by their lines in that point's own structure, and angles are in degrees.", "free_energies": "A free energy adds to each method's energy the zero-point and thermal terms of a rigid rotor and harmonic oscillator, with Grimme's free-rotor entropy for soft modes, at 1 mol/L. Each state is the lowest arrangement that was found for it, with no symmetry number or entropy of conformers, so values are for one bond. Changes of conformer and of hydrogen bonds, the moves of protons away from an intermediate's centre or within the reactants' and products' complexes, and a metal's uptake of water are all taken to be fast.", "barriers_and_rates": "The barrier is the largest rise in free energy along the path, from the separate reactants, their complex, or any intermediate that is reached before that rise's top. B3LYP-D4, with estimated thermal terms, judges which minima off the path are so reached. But where such a minimum seemed deep enough to raise the barrier, and its way in lay within about 30 kJ/mol of that top, ωB97M-V at 25 °C settles it for all methods. Every method's barrier is along the path that is lowest by ωB97M-V, which needn't be its own lowest. Rates are Eyring's, with no tunnelling or recrossing. The continuum is that of pure water at 25 °C at every temperature, which is a rough stand-in for a hot or concentrated bath, and its own entropy is counted in the energy. Bringing molecules together costs a gas's entropy here, so a barrier from the separate reactants probably grows too fast with temperature, by roughly 15 kJ/mol in 100 K, and these rates give no reliable activation energy."}, "known_errors": "These calculations missed their check against measurements, in every method. On 31 measured rates of molecules in water, ωB97M-V's barriers are 13 kJ/mol (17%) off on average, which is over a hundredfold in rate. It orders 49 of 53 clearly different pairs of molecules' rates rightly, but its differences are about as far off as the measured ones are large. Against 19 etch rates of Si, Ge and their compounds, each taken as one site's barrier, it's 27 kJ/mol (30%) off, and orders only 16 of 21 clear pairs rightly, so it doesn't predict selectivities. Its 22 activation energies are 30 kJ/mol (51%) too low on average. No molecule tested an oxidation, fluoride's attack on Si, or any bond of Si or Ge but Si–O, and nothing tested HfO₂, ZrO₂, a low-k film or any III–V compound but AlN. For bonds of Ge, ωB97M-V rightly makes SiGe slower than Si in TMAH, but with a barrier 40 kJ/mol (46%) too high. That of Ge in H₂O₂ is 57 (83%) too high, which wrongly makes it slower than Si there, though it really etches far faster. In our oxidations by peroxides, ωB97M-V is on average 14 kJ/mol (about 12% of the barrier) above CCSD(T) at 100 highest saddles whose O–O is over 1.7 Å, by up to 49, but on average level with it at 292 shorter ones. So a barrier with a long O–O is probably too high, and its choice between two mechanisms with unlike O–O lengths is unreliable. The products' complex is the lowest oxidised form that was found, which may lie further steps beyond the last saddle. In our own tests, three new searches in place of the one, with an earlier and less thorough way of following them up, moved 102 barriers by 4 kJ/mol (6%) on average, 13 of them by over 10, and by at most 26. Converging and vibrating the structures again in a triple-zeta basis on every atom moved 21 smaller cases' barriers by 1.2 kJ/mol (1.4%) on average, and by at most 4. The forces leave out the grid's response. Adding it, on a finer grid, moved 34 structures' free energies by 0.3 kJ/mol on average (0.4% of a typical barrier), and by at most 3.", "separate_reactants": {"about": "The zero of every level is the cluster alone at 1 mol/L, and the etchant together with its waters at 1 mol/L, each in the continuum. That leaves out the coming together of HF and H₂O₂ from a dilute bath, whose free energy is +10 kJ/mol by ωB97M-V at 1 mol/L, from three waters round each.", "cluster": {"centre": "Ge2", "centre's_charge": 0.02, "centre's_neighbours": [{"atoms": "Ge2–H8", "group": "H, which leaves", "length_ang": 1.548, "bond_order": 0.96, "charge": -0.07}, {"atoms": "Ge2–Ge1", "group": "GeH₃", "length_ang": 2.437, "bond_order": 0.99, "charge": 0.28, "angle_from_the_leaving_atom": 109}, {"atoms": "Ge2–Ge3", "group": "GeH₃", "length_ang": 2.438, "bond_order": 0.99, "charge": 0.28, "angle_from_the_leaving_atom": 109}, {"atoms": "Ge2–Ge4", "group": "GeH₃", "length_ang": 2.438, "bond_order": 0.99, "charge": 0.28, "angle_from_the_leaving_atom": 109}], "highest_filled_eV": -9.278, "lowest_empty_eV": 1.232}, "etchant_with_its_waters": {"molecules": "H₂O₂ + HF + 3 H₂O", "highest_filled_eV": -10.851}}, "mechanism": "oxidation in one step", "lowest_path_found": [{"point": "the reactants' complex", "molecules": "Ge₄H₁₀ + H₂O₂ + HF + 3 H₂O", "free_energy_at_25_C_kJ_per_mol": {"ωB97M-V": 22.5, "PBE0-D3(BJ)": 20.0, "r²SCAN-D4": 23.6, "LC-ωPBE-D3(BJ)": 17.8, "ωB97M-V in C-PCM": 46.2}, "energy_without_thermal_terms_by_ωB97M-V_kJ_per_mol": -27.1, "centre": "Ge2", "centre's_charge": 0.01, "centre's_neighbours": [{"atoms": "Ge2–H5", "group": "H, which leaves", "length_ang": 1.546, "bond_order": 0.96, "charge": -0.07}, {"atoms": "Ge2–Ge1", "group": "GeH₃", "length_ang": 2.438, "bond_order": 0.99, "charge": 0.28, "angle_from_the_leaving_atom": 109}, {"atoms": "Ge2–Ge3", "group": "GeH₃", "length_ang": 2.437, "bond_order": 0.99, "charge": 0.29, "angle_from_the_leaving_atom": 108}, {"atoms": "Ge2–Ge4", "group": "GeH₃", "length_ang": 2.439, "bond_order": 0.99, "charge": 0.28, "angle_from_the_leaving_atom": 109}]}, {"point": "saddle 1", "what": "Between the two ends of its descents, Ge2–O7 forms, H5–O7 forms, Ge2–H5 breaks, O6–O7 breaks and H23 moves from F8 to O6.", "unstable_mode_per_cm": "934i", "that_mode_mostly_changes": ["H5–O7", "Ge2–H5", "O6–H23", "F8–H23"], "free_energy_at_25_C_kJ_per_mol": {"ωB97M-V": 139.7, "PBE0-D3(BJ)": 108.6, "r²SCAN-D4": 74.0, "LC-ωPBE-D3(BJ)": 157.4, "ωB97M-V in C-PCM": 155.9}, "energy_without_thermal_terms_by_ωB97M-V_kJ_per_mol": 97.2, "centre": "Ge2", "centre's_charge": 0.07, "centre's_neighbours": [{"atoms": "Ge2–H5", "group": "H, which leaves", "length_ang": 1.642, "bond_order": 0.67, "charge": 0.03}, {"atoms": "Ge2–Ge1", "group": "GeH₃", "length_ang": 2.442, "bond_order": 0.97, "charge": 0.31, "angle_from_the_leaving_atom": 103}, {"atoms": "Ge2–Ge3", "group": "GeH₃", "length_ang": 2.439, "bond_order": 0.98, "charge": 0.3, "angle_from_the_leaving_atom": 105}, {"atoms": "Ge2–Ge4", "group": "GeH₃", "length_ang": 2.442, "bond_order": 0.98, "charge": 0.29, "angle_from_the_leaving_atom": 105}, {"atoms": "Ge2–O7", "group": "OH(O)", "length_ang": 2.992, "bond_order": 0.11, "charge": -0.43, "hydrogen_bonds_accepted": 0, "angle_from_the_leaving_atom": 10}], "other_changing_bonds": [{"atoms": "H5–O7", "length_ang": 1.407, "bond_order": 0.26}, {"atoms": "O6–O7", "length_ang": 1.734, "bond_order": 0.68}, {"atoms": "O6–H23", "length_ang": 1.247, "bond_order": 0.39}, {"atoms": "F8–H23", "length_ang": 1.109, "bond_order": 0.44}]}, {"point": "the products' complex", "molecules": "Ge₄H₁₀O + HF + 4 H₂O", "free_energy_at_25_C_kJ_per_mol": {"ωB97M-V": -338.2, "PBE0-D3(BJ)": -339.6, "r²SCAN-D4": -339.2, "LC-ωPBE-D3(BJ)": -341.5, "ωB97M-V in C-PCM": -328.8}, "energy_without_thermal_terms_by_ωB97M-V_kJ_per_mol": -392.9, "centre": "Ge2", "centre's_charge": 0.43, "centre's_neighbours": [{"atoms": "Ge2–H5", "group": "H(O), which leaves", "length_ang": 2.429, "bond_order": 0, "charge": 0.38}, {"atoms": "Ge2–Ge1", "group": "GeH₃", "length_ang": 2.444, "bond_order": 0.96, "charge": 0.27}, {"atoms": "Ge2–Ge3", "group": "GeH₃", "length_ang": 2.445, "bond_order": 0.96, "charge": 0.27}, {"atoms": "Ge2–Ge4", "group": "GeH₃", "length_ang": 2.441, "bond_order": 0.97, "charge": 0.28}, {"atoms": "Ge2–O6", "group": "OH", "length_ang": 1.859, "bond_order": 0.7, "charge": -0.8, "hydrogen_bonds_accepted": 2}]}], "barrier": {"at_25_C_kJ_per_mol": {"ωB97M-V": 139.7, "PBE0-D3(BJ)": 108.6, "r²SCAN-D4": 74.0, "LC-ωPBE-D3(BJ)": 157.4, "ωB97M-V in C-PCM": 155.9}, "range_over_the_methods_kJ_per_mol": 83.4, "that_range_as_percent_of_ωB97M-V's_barrier": 60, "by_ωB97M-V_it_runs": "from the separate reactants to saddle 1", "its_parts_by_ωB97M-V_kJ_per_mol": {"energy_in_a_vacuum": 106.4, "the_continuum": -9.2, "zero_point_energy": -9.1, "thermal_enthalpy": 2.6, "minus_T_times_entropy": 48.9}, "the_same_rise_by_the_structures'_B3LYP-D4_kJ_per_mol": 101.3}, "rates": [{"celsius": 25, "barrier_by_ωB97M-V_kJ_per_mol": 139.7, "log10_of_the_rate_per_second_with_1_mol_per_L_of_etchant_with_its_parts_together": {"ωB97M-V": -11.7, "PBE0-D3(BJ)": -6.2, "r²SCAN-D4": -0.2, "LC-ωPBE-D3(BJ)": -14.8, "ωB97M-V in C-PCM": -14.5}}, {"celsius": 80, "barrier_by_ωB97M-V_kJ_per_mol": 149.4, "log10_of_the_rate_per_second_with_1_mol_per_L_of_etchant_with_its_parts_together": {"ωB97M-V": -9.2, "PBE0-D3(BJ)": -4.6, "r²SCAN-D4": 0.5, "LC-ωPBE-D3(BJ)": -11.8, "ωB97M-V in C-PCM": -11.6}}], "net_reaction": {"about": "That bond's reaction with the neutral reagent, between separate molecules in the continuum with no explicit water, each at 1 mol/L but for water, which is pure. The path's own products may differ from these, as by taking up water. Against eight measured equilibria, ωB97M-V's net reactions are 28 kJ/mol (109%) too favourable for the four in which HF replaces a borate's OH, and 6 (47%) off on average for the rest.", "smiles": "OO + [GeH3][GeH]([GeH3])[GeH3] >> O + [OH][Ge]([GeH3])([GeH3])[GeH3]", "free_energy_at_25_C_kJ_per_mol": {"ωB97M-V": -348.3, "PBE0-D3(BJ)": -343.7, "r²SCAN-D4": -345.5, "LC-ωPBE-D3(BJ)": -348.1, "CCSD(T)": -357.7, "ωB97M-V in C-PCM": -339.7}, "energy_without_thermal_terms_by_ωB97M-V_kJ_per_mol": -363.6}, "starts_in_the_search": 8291, "doubts": ["Some of these results are doubtful; see the notes after them."], "series": ["Ge–H, with H or GeH₃ on the centre, in which what changes is the number of GeH₃ groups on the centre", "Ge–H, with OH or GeH₃ on the centre, in which what changes is the number of GeH₃ groups on the centre", "Ge–H, with F or GeH₃ on the centre, in which what changes is the number of GeH₃ groups on the centre", "Ge–H, with SiH₃ or GeH₃ on the centre, in which what changes is the number of GeH₃ groups on the centre", "M–H with three M′H₃ groups, in which what changes is the elements M and M′", "Ge(GeH₃)₃–H with each etchant"], "structures_ang": {"the separate cluster": ["Ge -1.952 -0.707 1.010", "Ge -0.328 0.468 -0.377", "Ge 1.312 1.591 1.034", "Ge 0.790 -1.099 -1.873", "H -2.678 0.264 1.966", "H -1.239 -1.776 1.866", "H -3.017 -1.417 0.147", "H -1.069 1.530 -1.226", "H 0.633 2.601 1.985", "H 2.067 0.556 1.895", "H 2.350 2.356 0.183", "H 1.827 -0.380 -2.762", "H 1.528 -2.177 -1.052", "H -0.224 -1.810 -2.795"], "the reactants' complex": ["Ge 2.298 -1.043 -0.727", "Ge 0.326 -1.165 0.702", "Ge -0.276 -3.493 1.095", "Ge 0.777 -0.026 2.811", "H -0.860 -0.466 -0.002", "O 0.945 2.522 -0.263", "O 0.244 3.376 0.656", "F -2.922 2.027 -1.484", "O -0.623 -0.908 -3.037", "O -0.715 1.697 -2.321", "O -2.057 2.090 1.099", "H 2.588 0.409 -1.163", "H 3.532 -1.567 0.038", "H 2.131 -1.900 -2.002", "H -0.599 -4.210 -0.234", "H 0.893 -4.241 1.771", "H -1.512 -3.606 2.013", "H -0.523 0.224 3.606", "H 1.722 -0.879 3.683", "H 1.459 1.338 2.567", "H -2.480 2.039 0.214", "H -0.612 2.880 0.821", "H -1.954 1.877 -1.869", "H 0.274 -1.235 -3.216", "H -0.909 -1.415 -2.259", "H -0.604 0.737 -2.556", "H -0.091 1.891 -1.582", "H -1.852 1.168 1.325", "H 1.399 1.879 0.314"], "saddle 1": ["Ge -2.566 -3.002 -1.289", "Ge -1.647 -1.004 -0.229", "Ge -2.948 1.027 -0.595", "Ge -1.016 -1.311 2.109", "H -0.236 -0.767 -1.035", "O 2.669 0.234 -1.673", "O 1.059 -0.271 -1.273", "F 3.874 -0.345 0.267", "O 2.186 2.889 -1.438", "O 0.766 1.655 0.573", "O 2.424 0.498 2.361", "H -3.916 -3.348 -0.629", "H -2.792 -2.757 -2.794", "H -1.603 -4.193 -1.111", "H -4.369 0.840 -0.024", "H -2.279 2.215 0.127", "H -3.052 1.348 -2.099", "H -2.053 -2.206 2.819", "H -0.962 0.050 2.831", "H 0.369 -1.981 2.210", "H 2.543 1.225 -1.699", "H 0.922 0.437 -0.567", "H 3.306 -0.061 -0.642", "H 1.591 2.675 -0.684", "H 1.607 3.255 -2.124", "H 1.297 1.293 1.331", "H -0.146 1.747 0.887", "H 3.001 0.128 1.650", "H 1.971 -0.272 2.739"], "the products' complex": ["Ge -2.525 2.523 -0.470", "Ge -0.316 1.598 0.020", "Ge 1.433 2.334 -1.522", "Ge 0.312 1.722 2.375", "H -0.631 -0.502 -1.159", "O -0.451 -0.240 -0.221", "O 1.828 -1.624 -0.053", "F 1.734 -2.501 -2.263", "O -1.307 -1.732 1.881", "O -0.588 -1.103 -2.810", "O 0.967 -3.264 1.926", "H -2.513 4.053 -0.275", "H -2.924 2.212 -1.927", "H -3.581 1.910 0.473", "H 1.024 2.026 -2.977", "H 2.754 1.601 -1.214", "H 1.662 3.852 -1.382", "H 0.504 3.192 2.797", "H -0.792 1.094 3.252", "H 1.628 0.955 2.614", "H -1.335 -1.108 2.623", "H 1.022 -1.032 -0.051", "H 1.802 -2.146 -1.265", "H -1.065 -1.175 1.098", "H 0.102 -2.783 1.984", "H 1.618 -2.309 0.636", "H 0.212 -1.668 -2.739", "H 0.738 -4.167 1.657", "H -1.311 -1.717 -3.009"]}, "notes_on_the_results": {"doubts": ["The structures' own method gives a barrier 38 kJ/mol lower, so ωB97M-V's own saddle may lie elsewhere."]}, "run_times": ["search by a learned potential (OrbMol-v2) plus a model of solvation (29 atoms): 650 s on 32 vCPUs (Intel Xeon).", "convergence of saddles, with the descents to their ends, by B3LYP-D4 in C-PCM water, in PySCF (29 atoms): 2,202 s on 16 vCPUs (Intel Xeon).", "relaxation of the lowest candidates by B3LYP-D4 in C-PCM water, in PySCF, 2 runs (29 atoms): 691 to 726 s each on 16 vCPUs (AMD EPYC).", "vibrations by B3LYP-D4 in C-PCM water, in PySCF, 3 runs (29 atoms): 709 to 1,118 s each on 32 vCPUs (AMD EPYC).", "search by a learned potential (OrbMol-v2) plus a model of solvation, 3 runs (14 to 15 atoms): 23 to 381 s each on 16 vCPUs (AMD EPYC).", "relaxation of the lowest candidates by B3LYP-D4 in C-PCM water, in PySCF, 2 runs (14 to 15 atoms): 34 to 80 s each on 8 vCPUs (AMD EPYC, Intel Xeon).", "vibrations by B3LYP-D4 in C-PCM water, in PySCF, 2 runs (14 to 15 atoms): 192 to 257 s each on 16 vCPUs (AMD EPYC).", "relaxation of the lowest candidates by B3LYP-D4 in C-PCM water, in PySCF, 3 runs (3 to 15 atoms): 17 to 128 s each on 4 vCPUs (AMD EPYC).", "vibrations by B3LYP-D4 in C-PCM water, in PySCF, 3 runs (3 to 15 atoms): 7 to 336 s each on 4 vCPUs (AMD EPYC).", "search by a learned potential (OrbMol-v2) plus a model of solvation, 2 runs (3 to 4 atoms): 10 to 60 s each on 4 vCPUs (AMD EPYC).", "def2-TZVPD single points in PySCF, in four functionals in SMD water, and in ωB97M-V also in C-PCM and a vacuum, 3 runs (29 atoms): 825 to 1,264 s each on 8 vCPUs (AMD EPYC, Intel Xeon).", "def2-TZVPD single points in PySCF, in four functionals in SMD water, and in ωB97M-V also in C-PCM and a vacuum, 5 runs (3 to 15 atoms): 18 to 275 s each on 4 vCPUs (AMD EPYC)."]}